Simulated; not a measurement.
{"formula": "CaB4O7", "space_group": "Pmn2_1", "property": "point defect", "of": {"defect": "Si on B's site", "site": ["B", "4b", 0.1206, 0.6731, 0.4933]}, "method": {"name": "r²SCAN supercell at one k-point, searched from several starting structures in PBEsol, corrected for its size, and set against HSE06's band edges", "program": "VASP 6.6.1, with our DFT code for the band edges and the permittivity, and pydefect 0.10.1 for the correction"}, "notes": ["The remaining notes are on the crystal's structure and ground state.", "A real form can lie above another if it is made at high pressure or temperature. DFT can also misrank two forms, as r²SCAN puts rutile above anatase, and hcp Co above bcc.", "The gap in r²SCAN is typically 20 to 30% too narrow, by our tests."], "caution": "Some of these results are doubtful; see the notes after them.", "structure": {"cell": {"a": 10.583, "b": 4.367, "c": 4.192}, "sites": [["Ca", "2a", 0, 0.1955, 0], ["B", "4b", 0.1206, 0.6731, 0.4933], ["B", "4b", 0.2493, 0.8218, 0.0164], ["O", "2a", 0, 0.7831, 0.6033], ["O", "4b", 0.1336, 0.7229, 0.1529], ["O", "4b", 0.1378, 0.3522, 0.5704], ["O", "4b", 0.2251, 0.8629, 0.6571]], "relaxed_in": "r²SCAN", "starting_structure": "a calculated one from the Materials Project"}, "values": {"host_band_gap_eV": 8.59, "stable_charges": [1, -1, -3], "transition_levels": [{"charges": "+1/-1", "above_valence_band_eV": 6.08, "below_conduction_band_eV": 2.51}, {"charges": "-1/-3", "above_valence_band_eV": 7.09, "below_conduction_band_eV": 1.5}], "formation_energy_with_fermi_level_at_valence_band_top_eV": {"+1": -2.56, "0": 4.08, "-1": 9.6, "-2": 17.56, "-3": 23.77}, "formation_energy_with_fermi_level_in_mid_gap_eV": 1.73, "growth_for_these_energies": {"favours_the_defect": "most", "chemical_potentials_from_elements_at_0_K_eV": {"Si": -0.73, "B": -0.18}, "in_equilibrium_with": ["solid Ca₂B₆O₁₁ from the Materials Project", "solid CaB₆O₁₀ from the Materials Project", "solid B₆O from the Materials Project", "solid CaSi₂B₂O₈ from the Materials Project"]}}, "ground_state": {"method": "r²SCAN", "program": "our DFT code", "energy_above_hull_meV_per_atom": 6, "magnetic_order": "none"}, "notes_on_the_results": {"notes": ["Charges from +1 to −3 were calculated, in a supercell of 120 atoms whose images lie 9.5 Å apart. There, at one mean-value k-point, away from Γ, VASP relaxed 21 defect structures with PBEsol, and then, with r²SCAN, the best at each charge that the defect held. A relaxation stops, often at its first step in the second functional, once it is predicted to gain under 4 meV more in the first or 8 meV in the second, and that gain is counted. One that runs out of steps may have up to 50 meV left. The size correction (after Kumagai and Oba) uses a static permittivity of 9.9 to 13.5 by axis. Of two sites it is on the one that is lowest at a charge of +1, by 0.27 eV in PBEsol. Its other charges were started only there, and on another site its levels may differ.", "Aligned by the mean electrostatic potential, HSE06's valence-band top lies 0.89 eV below r²SCAN's, and its conduction-band bottom 0.56 eV above r²SCAN's, whose gap is 7.13 eV with the supercell's settings. Unless it is said below, a deep level stays put while those edges move, so its depth changes by that edge's shift.", "The level (+1/−1) takes more than one electron at once (negative U), and there the charge 0 lies 0.57 eV higher. The level (−1/−3) takes more than one electron at once (negative U), and there the charge −2 lies 0.88 eV higher.", "At a charge of +1, it has 4 O at 1.58 to 1.64 Å, where B had 4 O at 1.44 to 1.54 Å. At a charge of −1, it has 3 O at 1.64 to 1.71 Å, where B had 4 O at 1.44 to 1.54 Å (of which 1 O is now 2.84 Å away), and lies 1.0 Å off the site. At a charge of −3, it has 3 O at 1.72 to 1.77 Å and 2 B at 1.90 to 1.94 Å, where B had 4 O at 1.44 to 1.54 Å (of which 1 O is now 2.24 Å away), and lies 0.6 Å off the site, and one O atom has moved 1.1 Å off its site.", "These energies put the crystal 2 meV per atom above its competing phases of other formulas, which is within the functional's error, so it is taken as level with them, which narrows the chemical potentials' range or fixes them.", "O₂ is taken as no richer than at 1000 K and 1 bar, and all else is at 0 K. With the Fermi level less than 2.56 eV above the valence-band top, or less than 0.66 eV below the conduction-band bottom, its energy is below zero, so it would form until it had pushed the Fermi level back.", "Only the nearest neighbours are listed, so longer bonds may be left out. HSE06 often makes so wide a gap too narrow, by a few tenths of an eV or, in the widest, by over 2 eV, so levels may lie further from one edge or both than is given, and one just inside the true gap may be missed. The edges' error also passes into the formation energies of charged states, and of those with a shallow or localised carrier.", "The remaining notes are on the crystal's structure and ground state.", "The crystal lies 6 meV per atom above another structure of this formula, one from the Materials Project in space group P2_1/c."], "on_the_method": {"known_error": "Twenty donors' levels were 0.15 eV from measured ones on average, but the seven deeper than 0.1 eV were 0.4 off and the worst 1.4; formation energies were 0.5 eV off for Schottky and Frenkel pairs, nearly all in halides, and a like calculation of neutral oxygen vacancies was 0.8 eV off."}}, "run_times": {"this_property": ["Our DFT code, r²SCAN single point (24 atoms, 60 k-points): 12 s on 4 vCPUs (AMD EPYC).", "Our DFT code, HSE06 single point with band energies (24 atoms, 36 k-points, bands at 2 k-points): 41 s on 16 vCPUs (AMD EPYC).", "Our DFT code, r²SCAN single point with band energies (24 atoms, 147 k-points, bands at 4 k-points): 20 s on 4 vCPUs (AMD EPYC).", "Our DFT code, r²SCAN DFPT Γ-point phonons, permittivity and Born charges with their ground state (24 atoms, 60 k-points, further k-points of its own for the field's response): 46 s on 16 vCPUs (AMD EPYC).", "pydefect, finite-size charge corrections, 23 runs: 2 to 3 s each on 4 vCPUs (AMD EPYC), summing to 54 s.", "Its runs, timed or not, include those on the perfect crystal, and any on an element, but not those behind its hull of competing phases."]}}